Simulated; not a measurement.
{"formula": "LaMgGa", "space_group": "P-62m", "property": "vacancy", "of": {"defect": "Mg vacancy", "charge": 0}, "method": {"name": "r²SCAN supercell, relaxed in a fixed cell", "program": "dft", "known_error": "In 25 pure metals the vacancy's energy was 0.3 eV from the measured one on average and up to 1.1 eV off; no alloy or metallic compound was checked, and of magnetic compounds only two oxides, whose O vacancies were 0.3 and 0.9 eV too high."}, "notes": ["It is in a supercell of 54 atoms that repeats every 9.3 Å.", "Its cell was run without spin, so no moment was looked for.", "In the compound the chemical potential of Mg is at most its element's, and wherever it is lower, the vacancy costs less by as much."], "structure": {"cell": {"a": 7.582, "c": 4.63}, "sites": [["La", "3f", 0.4234, 0, 0], ["Mg", "3g", 0.7589, 0, 0.5], ["Ga", "1a", 0, 0, 0], ["Ga", "2d", "1/3", "2/3", 0.5]], "relaxed_in": "r²SCAN", "starting_structure": "a measured one from the Crystallography Open Database"}, "values": {"formation_energy_with_its_atom_put_in_its_element_eV": 1.46, "the_same_with_no_atom_moved_eV": 1.62, "element_as": "hcp Mg (space group P6_3/mmc)", "change_of_net_moment_muB": null}, "ground_state": {"method": "r²SCAN", "program": "dft", "energy_above_hull_meV_per_atom": 0, "magnetic_order": "none"}, "notes_on_the_results": {"notes": ["Relaxing moves the nearest atoms: 4 Ga by 0.10 Å outwards on average; 2 Mg by 0.07 Å inwards; 2 La by 0.12 Å inwards.", "A learned potential (PET-OMat) gave DFT its first guess, and found no other low minimum by pushing the atoms around this vacancy."]}, "run_times": {"this_property": ["The learned potential PET-OMat, relaxations of a supercell with a vacancy (53 atoms, 1 defect position): 28 s on 16 vCPUs (AMD EPYC).", "r²SCAN relaxation in a fixed cell, 2 runs (12 k-points): 36 s (53 atoms, 5 steps) and 37 s (54 atoms, 4 steps) on 16 vCPUs (AMD EPYC).", "r²SCAN single point, 2 runs (9 atoms): 9 s (72 k-points) and 32 s (1,050 k-points) on 4 vCPUs (AMD EPYC).", "r²SCAN single point, 2 runs (53 atoms): 27 s (12 k-points) and 2.9 min (175 k-points) on 16 vCPUs (AMD EPYC).", "Together these used 83 vCPU-minutes.", "Its runs, timed or not, include those on the perfect crystal, but not any shared ones behind its element's energy."]}}